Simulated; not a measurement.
{"material": "amorphous Ge₃₇Te₃₆Se₂₇", "family": "selector and phase-change alloys", "design": {"base": "Se", "second": "Te", "second_percent": 36, "third": "Ge", "third_percent": 37, "fourth": null, "fourth_percent": 0}, "nominal_atomic_percent": {"Ge": 37.0, "Se": 27.0, "Te": 36.0}, "method": "One cell of this glass, which learned potentials quenched from the melt and DFT then relaxed. One cell's values scatter about the glass's. The melts were cooled under a load, which was chosen to bring six trial glasses near their measured densities. So fast a quench leaves more disorder than a real glass has, and the composition may really crystallise or unmix. VASP then calculated the cells in r²SCAN+rVV10 at one k-point, without spin. A cell counts as relaxed if no force is over 0.15 eV/Å. A learned potential proposes how the ions follow a strain or a field, and directions in which it slides are pinned. That can leave one cell's modulus a fifth too high. The moduli are Voigt's averages, an upper bound. Neighbours are counted within 0.4 Å of the sum of their covalent radii but not across four-membered rings, and their means are over the atoms. The mean bond length averages each kind of bond's median. The formation energy is from the elements' crystals and molecules, whose runs had their own cutoff and k-meshes, with no correction. The electrons' responses are plain r²SCAN's. The spectrum is of independent electrons on a finer mesh, with the empty bands raised by HSE06's shift. Tauc's line is fitted where α is 100,000 to 400,000 per cm. The index is at 1550 nm, from that spectrum alone. The index leaves out the defects' absorption, below the Tauc gap or under 0.25 eV in r²SCAN. A nearly gapless cell's index can be a fifth from the others'.", "check_against_measurements": {"summary": "Against measurements on chalcogenide films and glasses, this method's mean error, and its root-mean-square error in a change, were: density 3% low and 4% (32 cases, and 1 with no value); Young's modulus 14% low and 20% (32 cases); index 7% high and 11% (18 cases); dielectric constant κ 4% high and 24% (8 cases, and 2 with no value); Tauc gap 22% low and 29% (27 cases). Over amorphous materials of all sorts, they were 1% high and 2% for 50 bond lengths, and 1% high and 13% for 53 coordination numbers. Between like materials the Tauc gap did no better than predicting no change. There were too few cases to judge dielectric constant κ. No formation energy or thermal conductivity was compared.", "properties": {"density": {"bar": "met", "least_change_taken_as_resolved": "10%"}, "Young's modulus": {"bar": "missed, with an error in a change of 20%, against a bar of 13% and 44% for predicting no change", "least_change_taken_as_resolved": "22%"}, "refractive index": {"bar": "missed, with an error in a change of 11%, against a bar of 3.5% and 22% for predicting no change", "least_change_taken_as_resolved": "13%"}, "mean bond length": {"bar": "missed, with an error in a change of 2.7% among films, against a bar of 2% and 22% for predicting no change", "least_change_taken_as_resolved": "4%"}, "mean coordination number": {"bar": "missed, with an error in a change of 13% (15% among films), against a bar of 10% and 69% for predicting no change", "least_change_taken_as_resolved": "17%"}}, "failed": {"Tauc gap, between like materials": "an error in a change of 29%, against a bar of 9% and 24% for predicting no change"}}, "atoms_in_the_cell": {"Ge": 37, "Se": 27, "Te": 36}, "density_g_per_cm3": 5.042, "youngs_modulus_gpa": 22.811, "mean_coordination": 2.84, "mean_bond_length_angstrom": 2.575, "formation_energy_ev_per_atom": -0.038, "static_dielectric_constant": 27.77, "refractive_index": 4.096, "tauc_gap_ev": 0.458, "bulk_modulus_gpa": 17.188, "shear_modulus_gpa": 8.919, "electronic_dielectric_constant": 14.608, "hse06_gap_between_levels_at_gamma_ev": 0.937, "failures": [], "structure_from_the_learned_potential": {"cubic_cell_side_angstrom": 14.507, "positions_angstrom": {"Ge": [[9.134, 0.765, 9.842], [10.609, 3.86, 11.377], [2.414, 2.814, 5.271], [5.818, 2.247, 4.115], [9.991, 7.501, 7.597], [9.792, 7.189, 10.102], [4.164, 8.697, 11.005], [0.77, 11.397, 1.144], [11.402, 10.229, 1.597], [3.808, 0.106, 12.2], [9.597, 6.31, 2.856], [2.89, 7.893, 14.253], [10.143, 2.081, 7.944], [12.376, 6.683, 4.508], [7.226, 3.762, 9.311], [0.102, 5.594, 1.069], [6.834, 4.524, 1.187], [14.288, 2.204, 0.333], [3.455, 3.656, 0.76], [3.049, 10.657, 2.006], [4.262, 2.799, 7.032], [6.882, 11.031, 2.045], [1.041, 12.02, 4.908], [6.076, 8.971, 5.397], [10.201, 11.182, 11.136], [0.917, 0.871, 13.065], [12.752, 9.121, 9.234], [13.93, 8.12, 0.568], [13.005, 13.855, 1.981], [6.356, 0.986, 0.402], [11.931, 14.494, 5.511], [0.101, 0.358, 7.197], [13.566, 5.161, 8.402], [2.373, 8.582, 7.871], [0.883, 1.267, 9.423], [2.071, 11.797, 9.975], [5.642, 10.541, 8.547]], "Se": [[4.655, 4.195, 4.957], [3.269, 10.872, 7.914], [13.977, 0.505, 11.222], [5.791, 8.29, 9.329], [3.886, 11.063, 11.537], [6.05, 14.177, 12.925], [8.785, 4.003, 7.557], [3.348, 11.344, 4.217], [6.786, 8.884, 3.103], [13.682, 1.592, 5.307], [4.957, 7.795, 13.025], [2.196, 13.4, 13.513], [1.192, 3.042, 2.043], [6.595, 3.106, 13.81], [12.234, 1.483, 1.302], [4.899, 5.47, 1.991], [9.808, 0.994, 5.827], [11.475, 5.852, 6.607], [3.145, 8.28, 2.049], [8.061, 5.332, 4.437], [8.893, 9.146, 11.156], [11.485, 13.063, 3.617], [2.164, 7.75, 10.111], [10.935, 9.668, 7.695], [2.09, 5.682, 13.981], [11.692, 8.542, 14.376], [6.855, 1.483, 9.891]], "Te": [[10.913, 4.749, 13.923], [0.498, 6.878, 4.315], [8.558, 14.423, 1.437], [7.517, 13.044, 3.61], [0.979, 13.732, 2.726], [13.998, 9.716, 2.783], [12.321, 6.939, 10.73], [4.803, 4.514, 8.956], [12.682, 13.136, 7.587], [12.813, 11.166, 10.842], [6.382, 12.073, 10.506], [1.329, 3.828, 9.546], [3.262, 14.282, 9.56], [14.371, 8.906, 7.183], [8.177, 3.087, 3.024], [8.171, 5.331, 11.3], [11.747, 4.821, 2.812], [9.05, 12.705, 9.136], [12.496, 2.716, 8.8], [2.345, 13.961, 6.324], [4.88, 11.664, 0.537], [1.005, 9.471, 13.328], [4.442, 1.043, 2.211], [6.915, 11.213, 6.406], [10.131, 1.281, 12.15], [9.53, 12.539, 13.323], [7.569, 7.179, 6.689], [13.02, 12.325, 14.372], [8.42, 6.478, 0.497], [1.155, 5.007, 6.441], [10.515, 8.537, 3.891], [6.146, 1.05, 6.393], [8.629, 10.233, 0.231], [13.605, 4.238, 13.311], [2.888, 2.508, 12.465], [3.83, 7.546, 5.922]]}}, "structure_relaxed_by_dft": {"cubic_cell_side_angstrom": 14.581, "positions_angstrom": {"Ge": [[9.032, 0.628, 9.671], [11.124, 3.635, 11.28], [2.283, 2.602, 5.16], [5.765, 2.282, 3.928], [9.966, 7.479, 7.542], [9.825, 7.179, 10.029], [4.027, 8.676, 11.389], [0.896, 11.447, 1.36], [11.388, 10.426, 1.575], [3.802, 0.177, 12.283], [9.592, 6.586, 2.873], [2.865, 8.013, 0.002], [10.012, 2.012, 7.834], [12.478, 6.683, 4.477], [7.192, 3.754, 9.112], [0.018, 5.689, 1.304], [6.853, 4.633, 1.144], [14.414, 2.25, 0.51], [3.493, 3.833, 0.75], [3.246, 10.87, 2.058], [4.138, 2.643, 6.94], [7.102, 11.283, 1.961], [1.208, 11.839, 5.096], [6.21, 9.35, 5.01], [10.126, 11.251, 11.267], [0.894, 0.896, 13.284], [12.735, 9.196, 9.23], [13.891, 8.201, 0.676], [13.243, 13.945, 2.21], [6.431, 1.135, 0.161], [12.02, 14.425, 5.619], [0.05, 0.123, 7.531], [13.749, 5.873, 8.273], [2.681, 8.06, 8.332], [0.945, 1.133, 9.641], [2.143, 11.52, 10.014], [5.816, 10.064, 8.432]], "Se": [[4.454, 4.097, 4.842], [3.366, 10.536, 8.042], [14.014, 0.566, 11.427], [5.504, 7.953, 9.719], [3.974, 11.078, 11.675], [6.075, 14.323, 12.84], [8.563, 3.804, 7.18], [3.587, 11.741, 4.195], [6.986, 9.055, 2.794], [13.748, 1.495, 5.726], [4.928, 7.88, 13.426], [2.235, 13.528, 13.632], [1.33, 3.125, 2.143], [6.488, 3.323, 13.756], [12.436, 1.496, 1.595], [4.985, 5.661, 2.001], [9.934, 0.947, 5.695], [11.69, 5.888, 6.685], [3.151, 8.504, 2.287], [8.037, 5.65, 4.474], [8.945, 9.073, 11.242], [11.594, 13.073, 3.666], [1.841, 8.104, 10.733], [10.877, 9.674, 7.761], [1.945, 5.874, 14.232], [11.716, 8.769, 14.41], [6.833, 1.52, 9.855]], "Te": [[10.719, 4.809, 14.174], [0.58, 6.896, 4.329], [8.712, 0.317, 1.08], [7.716, 13.051, 3.752], [1.088, 13.753, 3.096], [14.029, 9.819, 2.882], [12.382, 6.948, 10.662], [4.625, 4.269, 8.989], [12.614, 13.037, 7.728], [12.781, 11.174, 10.902], [6.36, 11.891, 10.375], [1.298, 3.651, 9.304], [3.284, 14.187, 9.718], [14.554, 8.606, 7.459], [8.144, 3.155, 2.962], [8.626, 5.027, 11.088], [11.656, 4.97, 2.563], [8.959, 12.613, 9.074], [12.193, 2.961, 8.807], [2.28, 13.773, 6.663], [5.033, 11.81, 0.478], [1.006, 9.651, 13.667], [4.493, 1.072, 1.952], [7.097, 11.503, 6.101], [10.325, 1.1, 11.846], [9.396, 13.004, 13.454], [7.456, 7.448, 6.525], [13.453, 12.576, 0.008], [8.485, 6.549, 0.397], [1.073, 4.844, 6.276], [10.721, 8.704, 3.969], [5.923, 0.855, 6.071], [8.788, 10.516, 0.097], [13.558, 4.218, 13.623], [2.833, 2.566, 12.601], [4.307, 7.824, 5.602]]}}, "run_times": ["melt and quench on a learned NEP in LAMMPS, and an anneal on PET-MAD-S 1.6, 6 runs (100 atoms): 1,019 to 1,429 s each on 4 vCPUs (AMD EPYC).", "r²SCAN+rVV10 relaxation in VASP, 6 runs (100 atoms): 693 to 1,814 s each on 16 vCPUs (AMD EPYC, Intel Xeon).", "r²SCAN response to a field in VASP, 4 runs (100 atoms): 1,320 to 3,000 s each on 16 vCPUs (AMD EPYC, Intel Xeon).", "r²SCAN+rVV10 force constants in VASP, 4 runs (100 atoms): 506 to 718 s each on 16 vCPUs (AMD EPYC, Intel Xeon).", "r²SCAN+rVV10 elastic constants in VASP, 6 runs (100 atoms): 818 to 1,379 s each on 16 vCPUs (AMD EPYC, Intel Xeon).", "HSE06 levels in VASP, 4 runs (100 atoms): 234 to 315 s each on 16 vCPUs (AMD EPYC, Intel Xeon).", "r²SCAN optical spectrum in VASP, 4 runs (100 atoms): 400 to 673 s each on 16 vCPUs (AMD EPYC, Intel Xeon)."]}